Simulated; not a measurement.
{"formula": "AgCu3F9", "space_group": "P2_1/m", "property": "magnetic ground state among collinear orders", "method": {"name": "r²SCAN", "program": "dft", "known_error": "On oxides and halides that come out as metals without a U in our tests, it told rightly whether a magnet has a net moment or is an antiferromagnet in 25 of 44, and gave moments to 32 of 38 that have no magnetic order. Its competing phases and elements may have used any of our builds. Put on one zero, their energies agreed within 0.13 meV per atom in nine of ten, but about one magnetic run in fifty ended in another state."}, "notes": ["The moments are spins alone, and a site's is that within a sphere whose radius is about 0.4 of its atom's shortest bond.", "A label such as Cu1 counts that element's sites, in the structure's order.", "Without a U, r²SCAN can turn an insulating oxide or halide with moments into a metal.", "r²SCAN can give a metal moments that are too large, or that the real one lacks, and can choose the wrong order."], "caution": "Some of these results are doubtful; see the notes after them.", "structure": {"cell": {"a": 5.288, "b": 7.487, "c": 7.912, "beta": 94.61}, "sites": [["Ag", "2e", 0.0322, 0.25, 0.4247], ["Cu", "2a", 0, 0, 0], ["Cu", "4f", 0.4661, 0.003, 0.6882], ["F", "2e", 0.0888, 0.25, 0.9907], ["F", "2e", 0.359, 0.25, 0.6618], ["F", "2e", 0.4408, 0.25, 0.3053], ["F", "4f", 0.1601, 0.5482, 0.7956], ["F", "4f", 0.2704, 0.5439, 0.4719], ["F", "4f", 0.3133, 0.5504, 0.1235]], "relaxed_in": "r²SCAN", "starting_structure": "a calculated one from the Alexandria database"}, "values": {"magnetic_order": "ferrimagnetic", "kind_of_order_is_decided_in_this_method": false, "net_moment_μB_per_formula_unit": 1.56, "magnetisation_T": 0.12, "site_moments_μB": {"Ag": 0.12, "Cu1": -1.05, "Cu2": 1.0, "F1": -0.15, "F2": 0.14, "F3": 0.13, "F5": 0.16}, "spin_polarisation_at_fermi_level_percent": -60, "list_of_orders": [{"order": "the ground state's order (spins opposed in none of the Cu2–Cu2 pairs at 3.08 Å, all of the Cu1–Cu2 pairs at 3.61 Å, none of the Cu2–Cu2 pairs at 3.63 Å and none of the Cu1–Cu1 pairs at 3.68 Å)", "energy_meV_per_magnetic_atom": -19.5}, {"order": "spins opposed in none of the Cu2–Cu2 pairs at 3.08 Å, half of the Cu1–Cu2 pairs at 3.61 Å, none of the Cu2–Cu2 pairs at 3.63 Å and none of the Cu1–Cu1 pairs at 3.68 Å", "energy_meV_per_magnetic_atom": -19.3}, {"order": "spins opposed in all of the Cu2–Cu2 pairs at 3.08 Å, half of the Cu1–Cu2 pairs at 3.61 Å, none of the Cu2–Cu2 pairs at 3.63 Å and none of the Cu1–Cu1 pairs at 3.68 Å", "energy_meV_per_magnetic_atom": -14.0}, {"order": "parallel spins", "energy_meV_per_magnetic_atom": 0}, {"order": "spins opposed in none of the Cu2–Cu2 pairs at 3.08 Å, all of the Cu1–Cu2 pairs at 3.61 Å, all of the Cu2–Cu2 pairs at 3.63 Å and all of the Cu1–Cu1 pairs at 3.68 Å", "energy_meV_per_magnetic_atom": 38}]}, "ground_state": {"method": "r²SCAN", "program": "dft", "energy_above_hull_meV_per_atom": 9}, "notes_on_the_results": {"notes": ["By their coarse meshes of k-points, the list's energies can be several meV off.", "The polarisation is averaged over about 0.1 eV, and is negative since it favours the minority spin.", "The magnetic order is undecided, since the lowest states are too close to rank with confidence. One of them has opposed spins and no net moment, and the values are for another. Spins are parallel out to 3.03 Å, and opposed in all of the Cu1–Cu2 pairs at 3.60 Å and in all at 3.63 Å. The pairs that F bridges at over 140° are Cu–F–Cu at 3.60 Å (148°) and 3.63 Å (141°), all opposed; and Cu–F–Cu at 3.70 to 3.79 Å (145 to 151°), all parallel.", "This is the lowest state found from 58 collinear starts. The list's distances and energies, per Cu, are from rougher runs with fewer k-points, on the structure relaxed from parallel spins. With the two compared states relaxed and with the full k-points, this state lies 38 meV per Cu below parallel spins. The list leaves out further states, from −13.9 up.", "By our own fit to the orders' energies, the couplings compete. So a non-collinear order, which this search leaves out, may be lower."]}}